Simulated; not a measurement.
{"formula": "Li3V5O10", "space_group": "P-1", "property": "refractive index and optical absorption", "method": {"name": "r²SCAN+U by independent particles, moved to HSE06's gap, without excitons, local fields, phonons or spin–orbit coupling", "program": "dft", "known_error": "We have no test on magnets, and in our tests on 54 other crystals with direct gaps over 1.2 eV, it missed the refractive index measured below the gap by 3% on average."}, "notes": ["HSE06 can hold up moments and open a false gap in a compound that is really a metal, as many with one d electron or a mixed valence are.", "The onsets share the error of HSE06's gap. In our tests on seven magnetic oxides of Ti or V, HSE06's gap was 0.9 to 2.2 eV wider than the measured one.", "The remaining notes are on the crystal's structure and ground state.", "In our tests on oxides, the gap in r²SCAN with a U missed measured ones by 0.5 eV on average, and was about as often too wide as too narrow.", "r²SCAN+U can choose the wrong magnetic order, or give one to a crystal that really has none."], "caution": "Some of these results are doubtful; see the notes after them.", "values": {"refractive_index_at_long_wavelengths": 2.21, "electronic_permittivity": 4.86, "refractive_index_at_589_nm": 2.39, "refractive_index_at_589_nm_by_polarisation": {"at 10° from a": 2.18, "nearly perpendicular to the ab plane": 2.29, "at 23° from b": 2.67}, "birefringence_at_long_wavelengths": 0.318, "birefringence_at_589_nm": 0.486, "abbe_number": null, "onset_of_direct_absorption_at_1_per_μm_eV": 2.44, "onset_above_band_gap_eV": 0.09, "onset_of_direct_absorption_at_10_per_μm_eV": 2.69, "direct_absorption_at_589_nm_per_μm": 0, "efficiency_of_an_ideal_solar_cell_0.5_μm_thick_by_direct_absorption_percent": 13.1}, "structure": {"cell": {"a": 5.047, "b": 5.075, "c": 7.776, "alpha": 74.41, "beta": 73.25, "gamma": 76.88}, "sites": [["Li", "1a", 0, 0, 0], ["Li", "2i", 0.4746, 0.6912, 0.1135], ["V", "1h", 0.5, 0.5, 0.5], ["V", "2i", 0.0219, 0.3796, 0.1865], ["V", "2i", 0.0427, 0.194, 0.5964], ["O", "2i", 0.1884, 0.0419, 0.172], ["O", "2i", 0.2115, 0.6073, 0.9809], ["O", "2i", 0.2188, 0.8251, 0.5555], ["O", "2i", 0.2259, 0.4584, 0.3559], ["O", "2i", 0.2598, 0.3003, 0.7291]], "relaxed_in": "r²SCAN+U (U = 1 eV on V)", "starting_structure": "a calculated one from the Materials Project"}, "ground_state": {"method": "r²SCAN+U", "program": "dft", "energy_above_hull_meV_per_atom": 57, "magnetic_order": "antiferromagnetic"}, "notes_on_the_results": {"notes": ["Every transition is moved up by 1.34 eV, which makes the least direct gap 2.40 eV, as in HSE06. The band gap in HSE06 is 2.35 eV, and without phonons nothing is absorbed between the two.", "The transition across r²SCAN+U's least direct gap is forbidden or nearly so: its Kane energy 2|p|²/m is under 0.01 eV. No transition at that point up to 3.0 eV higher has a mean Kane energy of 1 eV.", "Some polarisation reaches 1 per μm at 2.42 eV, and at 2.56 eV all of them do, a spread of 0.14 eV. The first polarisation lies at 54° from c and the last at 28° from a, 87° apart.", "Up to 9 eV, the mean ε₂, smoothed by 0.1 eV, has a peak of 3.9 at 2.9 eV.", "The mean index rises by 0.4062 from 656 to 486 nm, for an Abbe number of 3.4, which doesn't count, since the crystal absorbs at or near those wavelengths.", "Sunlight (AM1.5G) offers 8.2 mA/cm² above the band gap of 2.35 eV, of which a film 500 nm thick on a mirror, with no reflection at its front, absorbs 7.0 by direct transitions. With only the radiative loss of a perfect absorber with that gap, a film's efficiency would be 13.1%. That is as uncertain as the absorption near the edge.", "The shift exceeds the gap that it corrects, so the strength of the absorption near the edge is uncertain. Where that absorption is strong, the index is uncertain too, even at long wavelengths. In a magnet one shift for all transitions is crude, and those within an ion's own shell, which colour many such crystals, are missing."]}, "run_times": {"this_property": ["HSE06 single point with band energies (36 atoms, 24 k-points, bands at 5 k-points, spin-polarised): 2.9 min on 16 vCPUs (AMD EPYC).", "r²SCAN+U single point with independent-particle optics (36 atoms, 144 k-points, 36-point k-mesh for the optics, 272 bands, k·p interpolation between the k-points, spin-polarised): 4.8 min on 16 vCPUs (Intel Xeon).", "r²SCAN+U single point with independent-particle optics (36 atoms, 144 k-points, 1 k-point for the optics, 94 empty bands, spin-polarised): 6.3 min on 16 vCPUs (Intel Xeon).", "Together these used 3.7 vCPU-hours."]}}